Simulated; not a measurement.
{"property": "adsorption energy", "adsorbate": "F2", "adsorbate_name": "fluorine", "adsorbate_formula": "F2", "surface": "bare Cu₂O(111)", "series": ["Adsorption of fluorinating gases on bare Cu₂O(111), changing the gas", "Adsorption of F2 on bare oxides, changing the oxide"], "definition": "The energy of the slab with one adsorbate, less those of the relaxed clean slab and the free adsorbate, so that a negative one means binding. It has no zero-point, thermal or spin–orbit term.", "method": "Plane-wave PAW DFT, with a dipole correction and Gaussian smearing of 0.01 eV, extrapolated to none. r²SCAN+rVV10 relaxed the slabs at a cutoff of 570 eV with the Γ point. rev-vdW-DF2, RPBE-D3 and HSE06-D3 are self-consistent single points on those structures, at 510 eV. D3 is the dftd3 library's, with zero damping for RPBE and Becke–Johnson damping for HSE06. The free adsorbate is in a box, at Γ. The DFT code's cutoffs are the middle of a smooth edge, and its single points have its search for lower electronic states. Its runs with the adsorbate are spin-polarised, with a free moment. This state may have a partly filled band, so it and the clean slab also had single points with a Γ-centred 3×3 mesh. Those move its energy in r²SCAN+rVV10 only by 0.03 eV (1% of the first value), and the first mesh's values are kept.", "slab": "The slab was cut from the bulk crystal, with 4 trilayers, of which the lowest 2 are held. Its back is bare and relaxed. Its cell has 32 O and 64 Cu, and one adsorbate on one side, which is 0.81 per nm².", "search": "The learned potential PET-MAD with D3 proposed poses from 80 starts and 24 further moves, and a second search proposed other sites for a product. DFT took a few steps in 10 trials, and went on to relax 6. The search was for the whole molecule, and didn't look for its reactions, whose products may lie much lower. Starts were put in contact, so a barrier may lie between the gas and a structure here.", "known_errors": "Against 25 measured energies of small molecules on bare MgO, TiO₂ and ZnO, r²SCAN+rVV10 passed our check. It missed them by 0.12 eV on average (20% of their mean), always binding too strongly, and changes between like cases by 0.08 eV (23%). The other methods' errors in the energies were 9% in rev-vdW-DF2, 17% in RPBE-D3, 24% in HSE06-D3 and 19% in ωB97M-V. None of those adsorbates split or took the slab's atoms, so this case counts as unchecked. In 76 adsorptions of molecules on silicon and, less often, its oxide and nitride, mostly weak ones, the mean differences from our values corrected to CCSD(T) were 8% (0.05 eV) for r²SCAN+rVV10, 10% for rev-vdW-DF2, 12% for ωB97M-V, 15% for RPBE-D3 and 17% for HSE06-D3. In 70 random cases, two searches that were at least as thorough as this one differed by over 0.05 eV in five (by up to 1.2 eV, or about 50%), and in a sixth only one of them found a minimum with the molecule whole. So a lower structure is missed in a few per cent or more. In 25 cases, 1.3 to 2 times the area moved the energy by 0.02 eV on average (1%), and 0.19 at most. In 27 cases on nine crystalline faces, a slab half as thick again moved it by 0.01 eV on average (1%) and 0.08 at most, but on rutile TiO₂(110) the thickness moved it by up to 0.3 eV (12%).", "notes": ["This is the stoichiometric face, whose singly bonded Cu have sunk sideways, 1.6 Å from their sites, and move easily. A face without them may be more stable, and wasn't tried.", "The energies here count from a higher, metastable form."], "doubts": ["Some of these results are doubtful; see the notes after them."], "outcome": "No start stayed whole when DFT relaxed it, even one that began with no bond to the surface, so there is no value for the whole adsorbate. The rest is for the lowest product of those starts or of the same at other sites, which needn't be the lowest that there is.", "energy_of_that_product_eV": {"r²SCAN+rVV10": -6.47, "rev-vdW-DF2": -5.79, "RPBE-D3": -5.45, "HSE06-D3": -5.7}, "agreement": "The 4 functionals agree on the sign. They span 1.02 eV, or 16% of r²SCAN+rVV10's value.", "in_r²SCAN+rVV10": {"geometry": {"about": "A bond here is a distance within 0.4 Å of the sum of two covalent radii, or 0.3 Å with H.", "binding": "It is split into 2 × F (bonded to the surface's Cu). Within the adsorbate 1 F–F bond opened.", "bonds_to_the_surface": {"adsorbate F to surface Cu (which had bonds to 1 O)": {"ang": [1.8, 1.8], "bond_index_ICOBI": [0.33, 0.32]}, "adsorbate F to surface Cu (which had bonds to 2 O)": {"ang": [2.07, 2.15], "bond_index_ICOBI": [0.14, 0.13]}}, "height_of_its_lowest_F_over_the_outermost_O_ang": 0.83, "largest_move_in_the_slab_but_for_H_ang": {"Cu": 1.5}, "shortest_distance_to_its_periodic_images_ang": 8.35}, "rVV10's_term_within_the_whole_eV": -0.1, "bader_charges_e": {"net_on_the_adsorbate's_atoms": -1.4, "at_its_closest_bonds_before_and_after": {"surface Cu (which had bonds to 1 O)": [0.32, 0.64], "adsorbate F": [0.0, -0.7], "surface Cu (which had bonds to 2 O)": [0.65, 1.03]}}, "dipole_of_the_free_adsorbate_debye": 0.0, "shift_of_the_vacuum_level_on_adsorption_eV": 0.71, "moments_muB": {"free_adsorbate": 0.0, "clean_slab": 0.0, "slab_with_the_adsorbate": 2.0, "of_which_on_the_adsorbate_by_hirshfeld": 0.08, "largest_on_an_atom_of_the_slab": {"Cu": 0.47}}, "other_relaxed_structures": [{"binding": "It is split into 2 × F (bonded to the surface's Cu). Within the adsorbate 1 F–F bond opened. Within the slab 1 Cu–O bond opened and 2 Cu–O bonds formed.", "moment_muB": 0.0, "energy_from_the_same_zero_eV": -6.41}], "structure": {"about": "In Å, from the slab's nearest atom, with z along the outward normal.", "cell_ang": [[11.965, 0.0, 0.0], [-5.982, 10.362, 0.0], [0.0, 0.0, 26.0]], "adsorbate": ["F 0.73 0.36 1.60", "F 2.01 3.82 1.53"], "nearest_atoms_of_the_slab": ["Cu 0.00 0.00 0.00", "Cu 2.37 4.63 -0.03", "Cu 1.00 2.25 0.62", "Cu 2.77 -0.14 -0.05", "O 2.59 1.68 -0.28", "O -0.69 2.87 1.09", "Cu 4.17 2.61 -0.09", "Cu -0.69 4.45 0.25", "O 2.85 -1.86 0.47", "Cu 1.28 -2.56 -0.07", "Cu -2.03 1.98 0.33", "O -0.51 -0.09 -1.75", "O 2.55 5.17 -1.77", "Cu 1.01 7.08 0.21"]}}, "orbital_levels_from_the_vacuum_eV": {"about": "A thin slab's edges differ from a thick crystal's, and may be those of either face. An empty level within 1.2 eV of the vacuum is left out.", "r²SCAN+rVV10": {"clean_slab_over_the_whole_zone": {"highest_filled": -5.16, "lowest_empty": -4.29}, "free_adsorbate": {"highest_filled": -9.88, "lowest_empty": -5.14}, "with_the_adsorbate_on_the_mesh": {"highest_filled": -5.77, "lowest_empty": -5.73, "shares_of_those_on_the_adsorbate": [0.0, 0.01]}}, "HSE06": {"clean_slab_over_the_whole_zone": {"highest_filled": -5.8, "lowest_empty": -3.76}, "free_adsorbate": {"highest_filled": -11.32, "lowest_empty": -4.13}, "with_the_adsorbate_on_the_mesh": {"highest_filled": -6.29, "lowest_empty": -5.82, "shares_of_those_on_the_adsorbate": [0.01, 0.01]}}}, "notes_on_the_results": {"doubts": ["In rev-vdW-DF2, the slab with the adsorbate ended with another spin than that in which it was relaxed.", "With the adsorbate the slab has little or no gap in r²SCAN+rVV10, so the energy may depend more than usual on the cell, the mesh and the functional.", "An atom of the slab more than 5 Å from the adsorbate moved by 0.7 Å, so the value may depend on the size of the cell."]}, "runs_below": "They are those on the slab with its adsorbate, and any that ran out of memory. The references' had like inputs, and are left out with their warnings. The first steps were stopped after six on purpose, which the DFT code can call a failure.", "run_times": ["search for poses with the learned potential PET-MAD-S 1.6.0 and D3 (98 atoms): 807 s on 16 vCPUs (AMD EPYC).", "r²SCAN+rVV10 first steps from several poses in the DFT code, 3 runs (98 atoms): 356 to 655 s each on 8 vCPUs (Intel Xeon).", "r²SCAN+rVV10 relaxation, 7 runs (98 atoms): 85 to 560 s each on 8 vCPUs (AMD EPYC, Intel Xeon).", "relaxations with a learned potential, and not DFT (98 atoms): 18 s on one shared H100.", "r²SCAN+rVV10 single point, 4 runs (98 atoms): 386 to 1,854 s each on 8 vCPUs (AMD EPYC, Intel Xeon).", "rev-vdW-DF2 and RPBE single points (98 atoms): 411 s on 8 vCPUs (Intel Xeon).", "run in the DFT code that needed more memory: 1,918 s on 8 vCPUs (AMD EPYC).", "HSE06 single point (98 atoms): 1,268 s on 16 vCPUs (AMD EPYC).", "r²SCAN+rVV10 single point (98 atoms): 333 s on 32 vCPUs (Intel Xeon)."]}